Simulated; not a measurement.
{"formula": "Ti2VNi9", "space_group": "P4/mmm", "property": "electric field gradients and quadrupole couplings", "method": {"name": "r²SCAN", "program": "our DFT code", "known_error": "In our tests on 74 crystals, none a known magnet or with a U, 83 quadrupole couplings lay typically 10% from the measured ones, but small ones can be far off, and in four salts with nearly degenerate d orbitals Fe's Mössbauer splittings were mostly 1.6 to 3 times too large."}, "notes": ["The gradients are for atoms at rest. Vzz is the tensor's principal value of largest size. A coupling is the size of eQVzz/h, for the isotope's tabulated quadrupole moment Q (Stone, IAEA, INDC(NDS)-0833, 2021). A site's number counts its element's sites in the structure's order.", "The gradient at Ni1, Ni2, Ni3 and Ni4 is less sure than the known error says. In our repeats of gradients over 0.3 × 10²¹ V/m² that passed our other checks, our DFT code's and VASP's sizes differed by over a quarter at 17 of 48 sites of Ni and 12 of 44 of Ir, against 4% of all others.", "The gradients are those of the magnetic state, whose order, uneven filling of the orbitals or slight distortion can give a site a gradient or an asymmetry that the structure's symmetry forbids. Where it makes a site's atoms differ, the largest is given. An NQR line leaves out the hyperfine field of that order, which would split it.", "The remaining notes are on the crystal's structure and ground state.", "r²SCAN can give a metal moments that are too large, or that the real one lacks, and can choose the wrong order."], "caution": "Some of these results are doubtful; see the notes after them.", "values": {"sites": {"Ti": {"Vzz_1e21_V_per_m2": -0.02}, "V": {"Vzz_1e21_V_per_m2": -1.63, "asymmetry": 0.0, "Vzz_axis": "along c", "isotope": "51V", "quadrupole_coupling_size_MHz": 2.04, "highest_NQR_line_MHz": 0.438}, "Ni1": {"Vzz_1e21_V_per_m2": -2.52, "asymmetry": 0.0, "isotope": "61Ni", "quadrupole_coupling_size_MHz": 9.88, "highest_NQR_line_MHz": 4.94}, "Ni2": {"Vzz_1e21_V_per_m2": -3.38, "asymmetry": 0.19, "isotope": "61Ni", "quadrupole_coupling_size_MHz": 13.2, "highest_NQR_line_MHz": 6.66}, "Ni3": {"Vzz_1e21_V_per_m2": -3.76, "asymmetry": 0.0, "isotope": "61Ni", "quadrupole_coupling_size_MHz": 14.7, "highest_NQR_line_MHz": 7.36}, "Ni4": {"Vzz_1e21_V_per_m2": -2.65, "asymmetry": 0.38, "isotope": "61Ni", "quadrupole_coupling_size_MHz": 10.4, "highest_NQR_line_MHz": 5.31}}}, "structure": {"cell": {"a": 3.555, "c": 10.709}, "sites": [["Ti", "2g", 0, 0, 0.3322], ["V", "1a", 0, 0, 0], ["Ni", "1c", 0.5, 0.5, 0], ["Ni", "2e", 0, 0.5, 0.5], ["Ni", "2h", 0.5, 0.5, 0.3326], ["Ni", "4i", 0, 0.5, 0.1655]], "relaxed_in": "r²SCAN", "starting_structure": "a calculated one from the Alexandria database"}, "ground_state": {"method": "r²SCAN", "program": "our DFT code", "energy_above_hull_meV_per_atom": 40, "magnetic_order": "ferromagnetic", "kind_of_order_is_decided_in_this_method": false}, "notes_on_the_results": {"notes": ["By Löwdin's projections, V's d orbitals hold 3.93 electrons, and dxy + dx²−y² − (dxz + dyz)/2 − dz² is −0.13, with z along the axis of Vzz. These counts move charge from anions to cations, so they compare only between sites with like neighbours, and to about 0.03 electron. A positive imbalance makes Vzz more positive, but uneven p orbitals, which aren't counted, often outweigh it.", "At Ti, Ni1, Ni2, Ni3 and Ni4, a coarser mesh of k-points may change the gradient by up to a quarter, or by 0.04 × 10²¹ V/m² where it is small.", "At Ti the asymmetry comes out as 0.00, and 49Ti's coupling and highest NQR line as 0.141 and 0.03 MHz. Only Vzz is given as a value, and it shows only that the gradient is near zero, since in a metal so small a one may be mostly the k-mesh's noise.", "The remaining notes are on the crystal's structure and ground state.", "Another structure of this formula, one from the Materials Project in space group P-6m2, lies 21 meV per atom below the crystal.", "The magnetic order is undecided, since the lowest states are too close to rank with confidence."]}, "run_times": {"this_property": ["Our DFT code, r²SCAN single point with electric field gradients, 2 runs (12 atoms, spin-polarised): 27 s (726 k-points) and 72 s (1,296 k-points) on 16 vCPUs.", "Our DFT code, r²SCAN single point (12 atoms, 768 k-points, spin-polarised): 88 s on 16 vCPUs (Intel Xeon).", "Together these used 50 vCPU-minutes."]}}